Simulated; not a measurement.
{"formula": "WCo3", "space_group": "Pm-3m", "property": "relaxed structure and formation energy", "method": {"name": "r²SCAN", "program": "dft", "known_error": "On magnetic metals in our tests, it missed measured formation enthalpies by 0.08 eV per atom and volumes by 2% on average. Its competing phases and elements may have used one too. Put on one zero, their energies agreed within 0.13 meV per atom in nine of ten, but about one magnetic run in fifty ended in another state."}, "notes": ["A learned potential took the relaxation's first steps, and DFT finished it. No distortion of lower symmetry was looked for, except any that an order of spins or orbitals brings, so the crystal may be unstable against one.", "The values with spin–orbit coupling rest on a further run, with no atom moved and the spins started along c. All the others leave it out.", "The hull is built from a list of measured and predicted phases of these elements, in the same method. Most of those were relaxed by a learned potential and then loosely by DFT, which in a few left the potential's cell as it was.", "In our tests the cohesive energies of 22 transition metals missed by 0.4 eV per atom on average, and a compound carries its elements' errors in proportion.", "The states at the Fermi level are averaged over about 0.1 eV.", "The formation energy is relative to bcc W and ferromagnetic fcc Co (lower in r²SCAN than its usual form).", "The relaxed crystal is itself among the listed phases, one from the Materials Project.", "r²SCAN puts the magnetic metals Cr, Fe and Co too low in energy beside many of their compounds, so one that has been made can seem unstable, most of all where that element is among its competing phases. In our tests, the formation energies of CoSb, Co₂P, Zr₂Co, HfCo₂, FeGe, FeSi and Cr₃Si lay about 0.1 to 0.2 eV per atom above measured ones, but those of Pt's alloys with Cr or Fe (CrPt₃, FePt, FePt₃ and Fe₃Pt) lay about as far below.", "r²SCAN can give a metal moments that are too large, or that the real one lacks, and can choose the wrong order."], "values": {"formation_energy_eV_per_atom": 0.147, "energy_above_hull_meV_per_atom": 147, "cohesive_energy_eV_per_atom": 5.39, "band_gap_eV": 0.0, "states_at_fermi_level_per_eV_per_atom": 0.32, "unenhanced_sommerfeld_coefficient_mJ_per_K2_per_mol_of_atoms": 0.76, "density_g_per_cm3": 13.22, "volume_Å3_per_atom": 11.32, "magnetic_order": "ferromagnetic", "kind_of_order_is_decided_in_this_method": true, "net_moment_μB_per_formula_unit": 1.02, "formation_energy_with_spin_orbit_eV_per_atom": 0.151, "band_gap_with_spin_orbit_eV": 0.0, "states_at_fermi_level_with_spin_orbit_per_eV_per_atom": 0.33, "dimensions_of_bonding": 3, "is_polar": false, "nearest_neighbours_Å": {"W–Co": 2.52}, "neighbours": {"W": "12 Co at 2.52 Å [cuboctahedron]", "Co": "4 W at 2.52 Å and 8 Co at 2.52 Å [cuboctahedron]"}, "shortest_distances_of_other_pairs_Å": {"W–W": 3.56}, "lowest_mixture_of_other_formulas": [{"formula": "Co", "share_of_atoms": 0.75}, {"formula": "W", "share_of_atoms": 0.25}], "energy_above_that_mixture_meV_per_atom": 147}, "measured": ["Measured on Co3W (P63/mmc): volume 11.69 Å³/atom (diffraction)."], "structure": {"cell": {"a": 3.565}, "sites": [["W", "1a", 0, 0, 0], ["Co", "3c", 0, 0.5, 0.5]], "relaxed_in": "r²SCAN", "before_relaxation": {"source": "a calculated one from the Open Quantum Materials Database", "space_group": "Pm-3m", "cell": {"a": 3.591}, "sites": [["W", "1a", 0, 0, 0], ["Co", "3c", 0, 0.5, 0.5]]}}, "notes_on_the_results": {"notes": ["Another structure of this formula, a measured one (COD 1524836) in space group P6_3/mmc, lies 59 meV per atom below the crystal. That structure has a formation energy of 0.088 eV per atom and 11.5 Å³ per atom, and is listed with 8 atoms in its primitive cell. On its own mesh of k-points, that structure's gap is zero in r²SCAN."]}, "run_times": {"relaxation_and_ground_state": ["The learned potential PET-OMat, first guess at the structure, which DFT may not use (4 atoms): 6 s on 4 vCPUs (Intel Xeon).", "r²SCAN single point, 11 runs: from 5 s (4 atoms, 11×11×11 k-mesh, light settings) to 23 s (8 atoms, 512 k-points, spin-polarised, light settings) on 4 vCPUs (AMD EPYC), summing to 2.2 min.", "r²SCAN single point, 3 runs (spin-polarised): from 7 s (16 atoms, 256 k-points, light settings) to 27 s (8 atoms, 2,744 k-points) on 16 vCPUs, summing to 53 s.", "r²SCAN relaxation (4 atoms, 864 k-points, spin-polarised, 4 steps): 9 s on 4 vCPUs (AMD EPYC).", "r²SCAN relaxation, 5 runs (spin-polarised): from 9 s (4 atoms, 4,394 k-points, 4 steps) to 13 s (8 atoms, 432 k-points, 5 steps) on 16 vCPUs (AMD EPYC), summing to 52 s.", "r²SCAN single point, 2 runs (4 atoms, 11×11×11 k-mesh, spin-polarised, light settings): 19 to 24 s each on 4 vCPUs (AMD EPYC).", "r²SCAN single point with band energies (4 atoms, 5,488 k-points, bands at 176 k-points, spin-polarised): 12 s on 4 vCPUs (AMD EPYC).", "r²SCAN single point with density of states (4 atoms, 3,456 k-points, spin-polarised): 9 s on 4 vCPUs (AMD EPYC).", "r²SCAN+SOC single point with density of states (4 atoms, 3,456 k-points): 72 s on 16 vCPUs (AMD EPYC).", "Together these used 61 vCPU-minutes."]}}